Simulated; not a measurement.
{"formula": "CdSe", "space_group": "P6_3mc", "property": "the elastic constants, and the bulk, shear and Young's moduli, in a hybrid", "method": {"name": "small strains in a hybrid, starting from the crystal as relaxed in PBE0", "program": "dft", "run_in": "PBE0", "as_run": ["The DFT code strained the relaxed crystal in PBE0. Its stresses are corrected for a coarse k-mesh by runs of r²SCAN."], "in_general": "The crystal is strained slightly along each independent direction, in the hybrid that relaxed it and its own magnetic order. Each cell's atoms are relaxed on a coarse k-mesh, and r²SCAN's change of stress on a fine one corrects for that, except in a magnetic or correlated insulator, or where a strain nearly closes r²SCAN's gap. The moduli are Hill's means at 0 K. The DFT code relaxes the crystal and each strained cell's atoms, and gives the stresses. Our own scripts combine them and fit the constants."}, "notes": ["The DFT code strained the relaxed crystal in PBE0. Its stresses are corrected for a coarse k-mesh by runs of r²SCAN."], "structure": {"cell": {"a": 4.347, "c": 7.082}, "sites": [["Cd", "2b", "1/3", "2/3", 0], ["Se", "2b", "1/3", "2/3", 0.3761]], "relaxed_in": "PBE0", "starting_structure": "a measured one from the Crystallography Open Database"}, "values": {"bulk_modulus_in_GPa": 51, "shear_modulus_in_GPa": 16, "Young's_modulus_in_GPa": 44}, "notes_on_the_results": {"notes": ["Elastic constants in GPa (atoms relaxed under strains of about 1%, x along a and y in the plane of a and b): C₁₁ = 73.7, C₁₂ = 42.1, C₁₃ = 35.4, C₃₃ = 82.0, C₄₄ = 14.2.", "A polycrystal, by Hill's mean: bulk modulus 50.6 GPa, shear modulus 16.3 GPa, Young's modulus 44.2 GPa, Poisson's ratio 0.35.", "Held at the hybrid's lattice and not its own, and with its atoms relaxed, r²SCAN gives a bulk modulus of 50.5 GPa and a shear modulus of 15.1 GPa."]}, "run_times": {"this_calculation": ["r²SCAN relaxation in a fixed cell for the elastic constants, 5 runs (4 atoms, 196 k-points): from 9 s (2 steps) to 29 s (3 steps) on 4 vCPUs (AMD EPYC), summing to 90 s.", "PBE0 relaxation in a fixed cell for the elastic constants, 4 runs (4 atoms, 75 k-points): from 15 s (1 step) to 72 s (2 steps) on 16 vCPUs, summing to 2.6 min.", "r²SCAN single point for the elastic constants, 8 runs (4 atoms): from 3 s (75 k-points) to 9 s (196 k-points) on 4 vCPUs (AMD EPYC), summing to 37 s.", "Together these used 50 vCPU-minutes."]}}